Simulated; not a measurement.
{"formula": "Ba2LaPd9", "space_group": "R-3m", "property": "Bader charges", "method": {"name": "r²SCAN, with Bader's analysis of the density", "program": "our DFT code", "known_error": "In our tests on over 100 crystals, our DFT code's and VASP's mean charges of an element differed by 0.01 e in the median, and by about 0.3 e at most, in perchlorates, where our DFT code's match a calculation with all the electrons."}, "notes": ["Sites are numbered by element in the order of the structure's list, and are given only where an element's atoms differ by 0.05 e or more.", "A Bader charge is not an oxidation state: in a salt it's usually smaller, and in an alloy it also counts how the atoms share the space.", "Our own script averages the atoms' charges, and gives any maximum of the density on a bond between two like atoms of a non-metal or metalloid to those atoms.", "Electrons between the atoms, as in an electride, count as an atom's unless the density has a maximum there."], "structure": {"cell": {"a": 5.464, "c": 27.743}, "sites": [["Ba", "6c", 0, 0, 0.1401], ["La", "3a", 0, 0, 0], ["Pd", "3b", 0, 0, 0.5], ["Pd", "6c", 0, 0, 0.3326], ["Pd", "18h", 0.1664, 0.8336, 0.4141]], "relaxed_in": "r²SCAN", "starting_structure": "a calculated one from the Alexandria database"}, "values": {"mean_charges_e": {"Ba": 1.16, "La": 1.71, "Pd": -0.45}, "charges_of_unlike_sites_e": {"Pd1": -0.57, "Pd2": -0.37, "Pd3": -0.45}, "mean_basin_volumes_Å3": {"Ba": 22.7, "La": 21.7, "Pd": 19.1}}, "ground_state": {"method": "r²SCAN", "program": "our DFT code", "energy_above_hull_meV_per_atom": 19, "magnetic_order": "none"}, "run_times": {"this_property": ["Our DFT code, r²SCAN single point with Bader charges (12 atoms, 400 k-points): 39 s on 4 vCPUs (AMD EPYC)."]}}